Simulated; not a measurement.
{"formula": "Ba6Os2ON6", "space_group": "R-3", "property": "electric field gradients and quadrupole couplings", "method": {"name": "r²SCAN", "program": "dft", "known_error": "These runs use the DFT code's usual PAW data, as the ground state did."}, "notes": ["The gradients are for atoms at rest. Vzz is the tensor's principal value of largest size. A coupling is the size of eQVzz/h, for the isotope's tabulated quadrupole moment Q (Stone, IAEA, INDC(NDS)-0833, 2021).", "Spin–orbit coupling is left out, which can move the gradients at and beside Os. In our tests it moved some heavy elements' by next to nothing, and Bi's in Bi₂Se₃ by over half.", "We haven't compared a gradient at Os with measurement, so the known error doesn't cover it.", "The gradient at Os depends on how its open d shell is filled, which spin–orbit coupling, left out here, can change. In our tests on four salts of Fe with nearly degenerate d orbitals, the splittings were mostly 1.6 to 3 times too large.", "The remaining notes are on the crystal's structure and ground state.", "The magnetic orders were compared without spin–orbit coupling, which is strong on Os, and can change which is lowest.", "r²SCAN can give a metal moments that are too large, or that the real one lacks, and can choose the wrong order."], "caution": "Some of these results are doubtful; see the notes after them.", "structure": {"cell": {"a": 8.087, "c": 17.32}, "sites": [["Ba", "18f", 0.0146, 0.4317, 0.7482], ["Os", "6c", 0, 0, 0.2492], ["O", "3a", 0, 0, 0], ["N", "18f", 0.0061, 0.2277, 0.2486]], "relaxed_in": "r²SCAN", "starting_structure": "a calculated one from the Materials Project"}, "values": {"sites": {"Ba": {"Vzz_1e21_V_per_m2": -7.95, "asymmetry": 0.67, "isotope": "137Ba", "quadrupole_coupling_size_MHz": 45.4, "highest_NQR_line_MHz": 24.3}, "Os": {"Vzz_1e21_V_per_m2": 37.8, "asymmetry": 0.09, "Vzz_axis": "along c", "isotope": "189Os", "quadrupole_coupling_size_MHz": 786, "highest_NQR_line_MHz": 394}, "O": {"Vzz_1e21_V_per_m2": 0.35, "asymmetry": 0.26, "isotope": "17O", "quadrupole_coupling_size_MHz": 0.214, "highest_NQR_line_MHz": 0.063}, "N": {"Vzz_1e21_V_per_m2": 3.86, "asymmetry": 0.39, "isotope": "14N", "quadrupole_coupling_size_MHz": 1.91, "highest_NQR_line_MHz": 1.62}}}, "ground_state": {"method": "r²SCAN", "program": "dft", "energy_above_hull_meV_per_atom": 0, "magnetic_order": "ferromagnetic", "kind_of_order_is_decided_in_this_method": false}, "notes_on_the_results": {"notes": ["By Löwdin's projections in the DFT code, Os's d orbitals hold 6.30 electrons, and dxy + dx²−y² − (dxz + dyz)/2 − dz² is −0.72, with z along the axis of Vzz. These counts move charge from anions to cations, so they compare only between sites with like neighbours, and to about 0.03 electron. A positive imbalance makes Vzz more positive, but uneven p orbitals, which aren't counted, often outweigh it.", "At Ba, O and N, a coarser mesh of k-points may change the gradient by up to a quarter, or by 0.04 × 10²¹ V/m² where it is small.", "The gradients are those of the magnetic state, whose order, uneven filling of the orbitals or slight distortion can give a site a gradient or an asymmetry that the structure's symmetry forbids. Where it makes a site's atoms differ, the largest is given. Vzz runs from −7.95 to −7.32 at Ba and from +2.09 to +3.86 at N. An NQR line leaves out the hyperfine field of that order, which would split it.", "The remaining notes are on the crystal's structure and ground state.", "The magnetic order is undecided, since the lowest states are too close to rank with confidence.", "A distortion to a lower symmetry strains the crystal by up to 0.6% and shifts atoms by up to 0.04 Å, which is averaged out in the structure that is given."]}, "run_times": {"this_property": ["r²SCAN single point with electric field gradients (15 atoms, 576 k-points, spin-polarised): 4.0 min on 16 vCPUs (Intel Xeon).", "r²SCAN single point with electric field gradients on a coarser k-mesh as a check (15 atoms, 294 k-points, spin-polarised): 2.4 min on 16 vCPUs (Intel Xeon).", "r²SCAN single point (15 atoms, 294 k-points, spin-polarised): 89 s on 16 vCPUs (AMD EPYC).", "Together these used 2.1 vCPU-hours."]}}